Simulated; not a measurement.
{"formula": "ZnInGaTe4", "space_group": "I-4", "property": "relaxed structure and formation energy", "method": {"name": "r²SCAN+rVV10", "program": "dft", "known_error": "On compounds with a large volume per atom in our tests, it missed measured formation enthalpies by 0.06 eV per atom and volumes by 1.7% on average. Its competing phases and elements may have used any of our builds. Put on one zero, their energies agreed within 0.13 meV per atom in nine of ten, but about one magnetic run in fifty ended in another state."}, "notes": ["A learned potential took the relaxation's first steps, and DFT finished it. No distortion of lower symmetry was looked for, except any that an order of spins or orbitals brings, so the crystal may be unstable against one.", "The values with spin–orbit coupling rest on a further run, with no atom moved. All the others leave it out.", "The hull is built from a list of measured and predicted phases of these elements, in the same method. Most of those were relaxed by a learned potential and then loosely by DFT, which in a few left the potential's cell as it was.", "The formation energy is relative to hcp Zn, fcc In, α-Ga and trigonal Te.", "Our list of phases has no other structure of this formula, so none was compared.", "The gap in r²SCAN+rVV10 is typically 20 to 30% too narrow, by our tests.", "With spin–orbit coupling a gap in r²SCAN+rVV10 is usually too narrow, so it needn't be nearer the real one than the gap without."], "values": {"formation_energy_eV_per_atom": -0.457, "energy_above_hull_meV_per_atom": 3, "cohesive_energy_eV_per_atom": 2.94, "band_gap_eV": 1.44, "gap_is_direct": true, "least_direct_gap_eV": 1.44, "density_g_per_cm3": 5.7, "volume_Å3_per_atom": 31.62, "magnetic_order": "none", "formation_energy_with_spin_orbit_eV_per_atom": -0.45, "band_gap_with_spin_orbit_eV": 1.17, "least_direct_gap_with_spin_orbit_eV": 1.17, "dimensions_of_bonding": 3, "is_polar": false, "nearest_neighbours_Å": {"Ga–Te": 2.64, "Zn–Te": 2.66, "In–Te": 2.8}, "neighbours": {"Zn": "4 Te at 2.66 Å [ZnTe₄ tetrahedron]", "In": "4 Te at 2.80 Å [InTe₄ tetrahedron, angles 107 to 115°]", "Ga": "4 Te at 2.64 Å [GaTe₄ tetrahedron]", "Te": "1 Ga at 2.64 Å, 1 Zn at 2.66 Å and 1 In at 2.80 Å"}, "lowest_mixture_of_other_formulas": [{"formula": "ZnGa2Te4", "space_group": "I-4", "share_of_atoms": 0.5, "formation_energy_eV_per_atom": -0.447, "structure_is_from": "the Materials Project"}, {"formula": "ZnIn2Te4", "space_group": "I-4", "share_of_atoms": 0.5, "formation_energy_eV_per_atom": -0.473, "structure_is_from": "the Materials Project"}], "energy_above_that_mixture_meV_per_atom": 3}, "structure": {"cell": {"a": 6.017, "c": 12.229}, "sites": [["Zn", "2a", 0, 0, 0], ["In", "2c", 0, 0.5, 0.25], ["Ga", "2b", 0, 0, 0.5], ["Te", "8g", 0.2199, 0.2763, 0.6276]], "relaxed_in": "r²SCAN+rVV10", "before_relaxation": {"source": "a calculated one, made by putting other elements into a structure from the Materials Project or the Crystallography Open Database and relaxing it with the learned potential PET-OMat", "space_group": "I-4", "cell": {"a": 6.115, "c": 12.493}, "sites": [["Zn", "2a", 0, 0, 0], ["In", "2c", 0, 0.5, 0.25], ["Ga", "2b", 0, 0, 0.5], ["Te", "8g", 0.2213, 0.2754, 0.6272]]}}, "notes_on_the_results": {"notes": ["Through its 4 Te, Zn shares corners with 4 In and 4 Ga. Through its 4 Te, In shares corners with 4 Zn and 4 Ga. Through its 4 Te, Ga shares corners with 4 Zn and 4 In.", "No moments survive from a start with parallel spins.", "The band gap is direct, at Γ. The conduction bands are as low at the zone-boundary point k = (0, 0, 1), to within 0.01 eV. Here k is in the reciprocal axes of the conventional cell."]}, "run_times": {"relaxation_and_ground_state": ["The learned potential PET-MAD, first guess at the structure, which DFT may not use (7 atoms): 12 s on 4 vCPUs (AMD EPYC).", "r²SCAN+rVV10 single point, 3 runs (7 atoms): from 8 s (32 k-points) to 17 s (200 k-points) on 4 vCPUs (Intel Xeon), summing to 39 s.", "r²SCAN+rVV10 relaxation (7 atoms, 4×4×4 k-mesh, 5 steps): 18 s on 4 vCPUs (Intel Xeon 6975P-C).", "r²SCAN+rVV10 single point with band energies, 2 runs (7 atoms, 4×4×4 k-mesh): 18 s (bands at 62 k-points) and 26 s (bands at 37 k-points) on 4 vCPUs (Intel Xeon).", "r²SCAN+rVV10+SOC single point with band energies (7 atoms, 32 k-points, bands at 8 k-points): 23 s on 4 vCPUs (Intel Xeon 6975P-C).", "r²SCAN+rVV10+SOC single point with band energies (7 atoms, 32 k-points, with a search for the band edges over many further k-points): 7 s on 16 vCPUs (AMD EPYC).", "Together these used 11 vCPU-minutes."]}}